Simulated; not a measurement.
{"material": "amorphous SiO₂/largely crystalline HfO₂ with an oxide layer of 75% Ti and 25% Dy", "family": "dipole layers between amorphous silica and largely crystalline hafnia", "design": {"dopant": "Dy", "codopant": "Ti", "share": 75}, "added_cations_1e14_per_cm2": {"Dy": 1.81, "Ti": 5.44}, "method": "Learned potentials made this structure. NEP89 quenched the two films, and PET-MAD relaxed them, and then, with every mass set to 25 u, melted the middle of the stack at 5000 K, held it at 3200 K for 4.5 ps, cooled it to 1400 K in 9 ps and then to 100 K, and relaxed it. r²SCAN in our DFT code at 500 eV (PAW, Γ point, dipole correction) then relaxed it for up to 12 steps, towards 0.12 eV/Å. Atoms tagged 0 stayed where the potentials put them, and those tagged 2 moved as one body. The undoped stacks' and crystalline oxides' values were calculated beforehand in our DFT code, with the same PAW files. A threshold shift is the vacuum step of a blank, which is the same stack with a layer of HfO₂, less this stack's. The learned potential is poor for open 4f shells, so it melted Y in place of Dy, and only the DFT relaxation tells the two apart. There Dy is trivalent, with its 4f electrons held in the core, so their levels are left out of the gap.", "check_against_measurements": "This method missed its check: for six elements, differences between mean shifts were 0.32 V off, where 0.25 was allowed and predicting no change gives 0.44. That supports a large change's direction, and not its size. The other quantities are unchecked. Measured with Dy alone, in other stacks: about −0.25 V from a 1 nm cap, of which an unknown share reached the interface (Van Elshocht et al., Journal of Vacuum Science and Technology B 27, 209, 2009). Measured with Ti alone, in other stacks: about +0.25 V for 1 nm of its oxide (Maeng et al., Applied Physics Letters 96, 082905, 2010).", "limits": "There is no silicon channel, gate metal or fixed charge, and the layer was put at the interface by hand. The potentials have no explicit long-range electrostatics. PET-MAD's energies favour large dipoles more than r²SCAN's do, so it probably exaggerates differences between layers. The slab's free faces can set its gap. The melt's height is fixed by an assumed volume for each oxide, which the added thickness mostly repeats.", "note": "This is one small glass. Its step scatters from glass to glass by 0.6 to 1.2 V, depending on the layer, so only the mean of many is a prediction. A state's shares are as our DFT code divides it among the atoms, and another division would give other shares.", "caution": "Some of these results are doubtful; see the notes after them.", "zero_of_the_shifts": "The blank only adds HfO₂ to HfO₂, which should shift nothing, yet its vacuum step lies 0.26 ± 0.05 V from that of the stack with no layer, for an unknown cause. So the zero of these shifts is unsure by about that much, and those from the blank were mostly more negative than the measured ones. This layer's mean shift is negative from the blank and positive from the stack with no layer, so the calculation doesn't show which way it moves a threshold.", "threshold_shift_of_all_cells_V": {"mean": -0.011, "standard_error": 0.064, "cells": 127, "mean_from_the_stack_with_no_layer": 0.257}, "r2SCAN": {"vacuum_step_hafnia_less_silica_eV": -1.494, "slab_gap_eV": 3.288, "highest_filled_state_shares": {"O": 0.95, "Si": 0.03, "Hf": 0.0, "Ti": 0.0, "Dy": 0.02}, "lowest_empty_state_shares": {"O": 0.2, "Si": 0.02, "Hf": 0.0, "Ti": 0.78, "Dy": 0.0}, "threshold_shift_V": 0.544, "largest_force_left_eV_per_angstrom": 0.105, "dopants": {"Dy": {"effective_coordination_number": 6.25, "oxygen_bond_angstrom": 2.274, "share_of_its_oxygens_on_Si": 0.14, "share_of_its_oxygens_on_Hf": 0.71}, "Ti": {"effective_coordination_number": 4.16, "oxygen_bond_angstrom": 1.846, "share_of_its_oxygens_on_Si": 0.41, "share_of_its_oxygens_on_Hf": 0.36}}, "Si_O_Si_bridges": 41, "oxygens_on_one_Si": 14, "O_O_bonds": 0}, "structure_from_the_learned_potentials": {"cell_angstrom": [10.5, 10.5, 29.0], "elements": "O O O O Si O O Si O O O Si O O Si O O Si O O O O O O O O O O Si O Si O Si O O Si O Si O O O O Si O Si O O Si O O Si Si Si O O Si O O O O O Si Si O Si Si O Si Si Si O O O O O O O O O O Hf Hf Hf Hf Hf O Hf O O Hf Hf O O O O O O O O Hf O O O Hf Hf O Hf O O Hf Hf O Hf O O Hf O O O O O O Hf O O Hf Hf Hf O O Hf Hf Hf O Hf O O O O O O O O O Ti O Ti O O Ti O O Dy O O O O Ti Ti O O O Dy Ti O O O", "tags": "01000010101100001000110010110110011101110110101010101000111111100011011021212121222121112212122222112212122111122221211112211211211122221111122111111111111111111111111", "positions_angstrom": [[1.927, 1.31, 7.699], [6.036, 4.852, 10.56], [3.949, 4.829, 5.928], [0.362, 1.265, 5.578], [1.901, 1.433, 6.066], [4.692, 8.739, 5.444], [6.659, 3.661, 13.274], [2.369, 4.428, 6.058], [1.197, 1.214, 12.056], [0.579, 6.617, 7.502], [9.692, 6.229, 11.938], [6.325, 3.138, 14.813], [9.398, 4.539, 7.279], [5.057, 4.369, 8.129], [8.849, 8.543, 6.124], [2.846, 0.21, 5.552], [3.283, 7.824, 13.896], [0.757, 1.27, 8.816], [10.086, 7.746, 5.402], [2.122, 8.178, 5.923], [10.255, 8.638, 12.998], [8.309, 9.918, 15.238], [7.41, 8.107, 5.491], [7.438, 3.297, 8.504], [7.395, 1.929, 15.218], [5.612, 6.641, 6.738], [4.93, 7.968, 9.605], [1.569, 7.14, 11.765], [5.364, 5.053, 6.698], [0.08, 3.712, 11.925], [6.043, 3.788, 9.266], [6.166, 9.104, 7.562], [8.04, 3.655, 7.027], [2.598, 3.427, 12.039], [10.373, 5.092, 9.612], [8.674, 8.365, 9.338], [9.86, 1.13, 8.011], [2.12, 0.224, 11.144], [5.272, 2.594, 9.955], [0.945, 2.538, 9.822], [2.357, 2.89, 5.504], [8.522, 0.155, 12.443], [6.898, 4.65, 12.009], [6.804, 4.389, 6.217], [1.286, 2.763, 11.44], [1.598, 4.3, 7.514], [2.622, 9.4, 11.879], [5.981, 8.136, 6.254], [6.255, 0.795, 11.518], [1.528, 5.65, 5.303], [5.04, 1.133, 10.501], [9.491, 1.085, 6.424], [9.77, 4.839, 11.125], [8.904, 10.156, 5.972], [3.611, 9.394, 7.75], [0.962, 7.053, 5.984], [4.245, 0.334, 18.162], [10.02, 8.162, 10.267], [6.62, 6.176, 12.537], [1.242, 0.005, 9.778], [7.583, 7.215, 9.771], [7.407, 10.147, 11.381], [2.894, 7.877, 12.304], [8.875, 8.168, 7.698], [4.966, 9.235, 8.641], [0.256, 5.11, 8.017], [4.29, 7.145, 11.856], [7.459, 0.543, 16.051], [3.306, 9.262, 6.15], [10.498, 7.61, 11.745], [5.27, 0.127, 9.3], [8.444, 2.309, 6.204], [2.558, 6.576, 23.635], [2.4, 0.22, 20.0], [2.554, 1.327, 23.638], [6.291, 4.179, 16.037], [6.055, 9.016, 23.693], [9.503, 0.237, 19.988], [4.302, 1.366, 21.683], [2.539, 7.896, 19.642], [9.556, 5.205, 22.163], [4.306, 2.62, 23.268], [0.807, 7.868, 23.265], [9.552, 4.13, 18.215], [7.804, 7.869, 23.265], [1.008, 3.006, 18.104], [0.712, 6.873, 19.544], [8.03, 0.498, 17.66], [7.805, 1.369, 21.683], [0.806, 2.618, 23.266], [0.882, 1.631, 19.612], [2.556, 9.017, 23.697], [2.678, 2.766, 19.88], [0.807, 4.09, 21.877], [0.802, 1.368, 21.681], [2.556, 3.768, 23.695], [9.554, 6.573, 23.635], [7.803, 6.619, 21.68], [4.404, 5.43, 18.174], [4.086, 1.328, 16.277], [6.054, 6.576, 23.635], [9.556, 3.764, 23.688], [9.929, 3.237, 16.299], [2.558, 10.455, 22.168], [9.464, 9.449, 18.432], [6.055, 1.327, 23.638], [6.055, 5.205, 22.164], [6.03, 2.807, 19.668], [9.601, 5.456, 19.982], [7.761, 6.861, 19.569], [4.345, 1.682, 19.629], [7.805, 9.342, 21.877], [6.056, 10.456, 22.168], [9.556, 9.013, 23.689], [6.056, 3.767, 23.692], [7.815, 1.713, 19.534], [4.303, 6.617, 21.678], [5.97, 8.027, 19.78], [6.148, 5.494, 20.004], [4.255, 2.833, 17.765], [7.888, 5.551, 18.024], [4.305, 4.09, 21.878], [4.305, 7.867, 23.265], [6.636, 8.746, 11.769], [0.023, 0.777, 14.84], [7.806, 2.62, 23.266], [5.986, 9.461, 18.291], [6.196, 4.316, 18.078], [4.306, 9.34, 21.879], [2.467, 5.443, 19.976], [2.693, 4.207, 18.354], [4.3, 6.868, 19.549], [9.557, 10.455, 22.166], [0.809, 9.341, 21.879], [2.556, 5.205, 22.165], [7.805, 4.092, 21.876], [3.259, 10.005, 15.904], [0.542, 0.5, 17.802], [6.189, 0.236, 19.91], [7.748, 8.434, 18.054], [9.477, 8.018, 19.917], [9.556, 1.323, 23.638], [0.805, 6.616, 21.681], [5.928, 0.068, 16.337], [5.058, 6.696, 13.645], [5.464, 7.603, 15.174], [9.529, 10.135, 13.854], [1.153, 5.422, 14.446], [9.591, 2.752, 19.76], [0.523, 1.852, 16.304], [2.394, 7.463, 16.382], [4.403, 5.192, 14.036], [2.398, 9.417, 18.107], [8.268, 4.263, 11.268], [0.496, 8.305, 17.992], [2.647, 4.656, 16.354], [8.068, 9.807, 9.905], [6.1, 7.283, 10.839], [3.847, 8.287, 15.709], [4.838, 2.41, 14.756], [3.515, 1.024, 10.951], [0.652, 5.58, 17.866], [2.752, 3.834, 14.148], [1.428, 5.918, 16.067], [4.452, 8.263, 17.729], [7.826, 3.044, 18.025], [2.271, 2.098, 15.707]]}, "structure_after_r2SCAN": {"cell_angstrom": [10.5, 10.5, 29.0], "elements": "O O O O Si O O Si O O O Si O O Si O O Si O O O O O O O O O O Si O Si O Si O O Si O Si O O O O Si O Si O O Si O O Si Si Si O O Si O O O O O Si Si O Si Si O Si Si Si O O O O O O O O O O Hf Hf Hf Hf Hf O Hf O O Hf Hf O O O O O O O O Hf O O O Hf Hf O Hf O O Hf Hf O Hf O O Hf O O O O O O Hf O O Hf Hf Hf O O Hf Hf Hf O Hf O O O O O O O O O Ti O Ti O O Ti O O Dy O O O O Ti Ti O O O Dy Ti O O O", "tags": "01000010101100001000110010110110011101110110101010101000111111100011011021212121222121112212122222112212122111122221211112211211211122221111122111111111111111111111111", "positions_angstrom": [[1.927, 1.31, 7.699], [6.042, 4.892, 10.49], [3.949, 4.829, 5.928], [0.362, 1.265, 5.578], [1.901, 1.433, 6.066], [4.692, 8.739, 5.444], [6.538, 3.493, 13.067], [2.369, 4.428, 6.058], [1.248, 1.211, 12.018], [0.579, 6.617, 7.502], [9.66, 6.156, 11.899], [6.141, 2.937, 14.56], [9.398, 4.539, 7.279], [5.057, 4.369, 8.129], [8.849, 8.543, 6.124], [2.846, 0.21, 5.552], [3.178, 7.667, 13.707], [0.757, 1.27, 8.816], [10.086, 7.746, 5.402], [2.122, 8.178, 5.923], [10.28, 8.518, 12.92], [8.165, 9.709, 15.085], [7.41, 8.107, 5.491], [7.438, 3.297, 8.504], [7.195, 1.714, 14.948], [5.612, 6.641, 6.738], [4.931, 7.995, 9.622], [1.543, 7.07, 11.539], [5.364, 5.053, 6.698], [0.061, 3.638, 11.917], [6.048, 3.778, 9.246], [6.166, 9.104, 7.562], [8.04, 3.655, 7.027], [2.606, 3.458, 11.833], [10.384, 5.06, 9.608], [8.614, 8.311, 9.304], [9.86, 1.13, 8.011], [2.13, 0.19, 11.099], [5.374, 2.59, 10.037], [0.897, 2.549, 9.775], [2.357, 2.89, 5.504], [8.502, 0.054, 12.322], [6.874, 4.579, 11.928], [6.804, 4.389, 6.217], [1.284, 2.745, 11.36], [1.598, 4.3, 7.514], [2.647, 9.326, 11.758], [5.981, 8.136, 6.254], [6.166, 0.63, 11.533], [1.528, 5.65, 5.303], [5.042, 1.107, 10.476], [9.491, 1.085, 6.424], [9.756, 4.762, 11.098], [8.904, 10.156, 5.972], [3.611, 9.394, 7.75], [0.962, 7.053, 5.984], [4.008, 0.186, 17.839], [9.955, 8.121, 10.22], [6.61, 6.076, 12.524], [1.214, -0.007, 9.761], [7.554, 7.121, 9.687], [7.336, 10.018, 11.336], [2.869, 7.768, 12.111], [8.875, 8.168, 7.698], [4.966, 9.235, 8.641], [0.256, 5.11, 8.017], [4.261, 6.995, 11.721], [7.216, 0.332, 15.778], [3.306, 9.262, 6.15], [10.475, 7.519, 11.646], [5.27, 0.171, 9.221], [8.444, 2.309, 6.204], [2.289, 6.436, 23.302], [2.143, 0.08, 19.664], [2.285, 1.186, 23.305], [6.087, 3.978, 15.771], [5.787, 8.876, 23.36], [9.242, 0.094, 19.662], [4.034, 1.226, 21.35], [2.259, 7.756, 19.312], [9.288, 5.065, 21.83], [4.037, 2.479, 22.934], [0.538, 7.728, 22.932], [9.281, 4.002, 17.898], [7.536, 7.729, 22.932], [0.758, 2.889, 17.793], [0.442, 6.737, 19.208], [7.707, 0.335, 17.402], [7.536, 1.229, 21.35], [0.537, 2.478, 22.933], [0.623, 1.497, 19.29], [2.288, 8.876, 23.364], [2.427, 2.621, 19.568], [0.539, 3.95, 21.544], [0.533, 1.227, 21.348], [2.288, 3.627, 23.362], [9.286, 6.433, 23.302], [7.534, 6.478, 21.348], [4.153, 5.285, 17.866], [3.857, 1.162, 15.964], [5.785, 6.435, 23.302], [9.287, 3.624, 23.356], [9.703, 3.146, 15.969], [2.29, 10.315, 21.835], [9.194, 9.3, 18.109], [5.787, 1.186, 23.305], [5.787, 5.065, 21.831], [5.77, 2.666, 19.367], [9.329, 5.32, 19.656], [7.499, 6.718, 19.242], [4.09, 1.531, 19.307], [7.537, 9.201, 21.544], [5.787, 10.315, 21.835], [9.288, 8.873, 23.356], [5.788, 3.627, 23.359], [7.564, 1.573, 19.228], [4.035, 6.476, 21.345], [5.71, 7.888, 19.483], [5.888, 5.357, 19.678], [4.02, 2.685, 17.451], [7.626, 5.402, 17.707], [4.037, 3.949, 21.545], [4.037, 7.727, 22.932], [6.66, 8.591, 11.77], [-0.122, 0.653, 14.62], [7.538, 2.479, 22.933], [5.735, 9.318, 18.013], [5.939, 4.15, 17.793], [4.037, 9.199, 21.546], [2.192, 5.304, 19.64], [2.463, 4.056, 18.05], [4.03, 6.737, 19.224], [9.289, 10.314, 21.833], [0.541, 9.201, 21.546], [2.288, 5.064, 21.832], [7.537, 3.951, 21.543], [2.998, 9.863, 15.607], [0.285, 0.386, 17.492], [5.915, 0.1, 19.611], [7.481, 8.272, 17.747], [9.219, 7.885, 19.59], [9.287, 1.182, 23.305], [0.536, 6.476, 21.348], [5.679, -0.148, 15.997], [4.988, 6.561, 13.529], [5.312, 7.488, 15.056], [9.427, 9.952, 13.732], [1.04, 5.372, 14.121], [9.342, 2.615, 19.436], [0.325, 1.785, 16.038], [2.168, 7.34, 16.125], [4.329, 5.054, 13.909], [2.121, 9.285, 17.785], [8.251, 4.184, 11.213], [0.223, 8.172, 17.652], [2.378, 4.56, 16.089], [7.96, 9.732, 9.842], [6.089, 7.166, 10.772], [3.655, 8.16, 15.494], [4.652, 2.231, 14.458], [3.509, 1.004, 10.882], [0.337, 5.47, 17.53], [2.637, 3.763, 13.954], [1.174, 5.832, 15.769], [4.176, 8.133, 17.479], [7.577, 2.889, 17.718], [2.083, 2.002, 15.438]]}, "notes_on_the_results": {"known_limit": "Where our DFT code holds a lanthanide's 4f shell in the core, it uses pslibrary's PAW files with an added f projector. That projector was set by agreement with VASP, so a repeat in VASP isn't wholly independent. "}, "run_times": ["melt and quench of 2 cells with the learned potential PET-MAD, 64 runs (167 atoms): 2,048 to 5,146 s each on 4 vCPUs (AMD EPYC, Intel Xeon).", "r²SCAN relaxation in our DFT code, 127 runs (167 atoms): 100 to 1,174 s each on 16 vCPUs (AMD EPYC, Intel Xeon).", "HSE06 single point in our DFT code, 4 runs (167 atoms): 507 to 1,115 s each on 16 vCPUs (AMD EPYC, Intel Xeon)."]}